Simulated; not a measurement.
{"formula": "Sr3Ag2Sb3", "space_group": "Cmcm", "property": "plasma frequency and Fermi velocity", "method": {"name": "r²SCAN+rVV10", "program": "The DFT code and BoltzTraP2 26.3.1", "known_error": "In our tests on 28 metals, its plasma frequencies missed the measured ones by 13% in the median and were mostly too high, most of all in the magnets Fe and FeSn, at 1.7 and 2.6 times the measured."}, "notes": ["BoltzTraP2 interpolated the bands from 238 irreducible k-points. The sums over the Fermi surface are at 300 K, without spin–orbit coupling. The plasma frequency is Drude's, unscreened. All electrons are taken to have one mean free path λ, which isn't calculated. Correlations that make electrons heavier are left out."], "structure": {"cell": {"a": 4.745, "b": 12.107, "c": 16.162}, "sites": [["Sr", "4c", 0, 0.1488, 0.25], ["Sr", "8f", 0, 0.419, 0.1026], ["Ag", "8f", 0, 0.2736, 0.6007], ["Sb", "4c", 0, 0.8541, 0.25], ["Sb", "8f", 0, 0.1252, 0.0475]], "relaxed_in": "r²SCAN+rVV10", "starting_structure": "a calculated one from the Alexandria database"}, "values": {"plasma_frequency_eV": 1.85, "rms_fermi_velocity_1e5_m_per_s": 3.65, "resistivity_times_mean_free_path_1e-16_ohm_m2": 54.8, "lowest_plasma_frequency_eV": 1.49, "highest_plasma_frequency_eV": 2.26, "resistivity_times_mean_free_path_along_best_axis_1e-16_ohm_m2": 36.0, "resistivity_times_mean_free_path_along_worst_axis_1e-16_ohm_m2": 81.3}, "ground_state": {"method": "r²SCAN+rVV10", "program": "dft", "energy_above_hull_meV_per_atom": 95, "magnetic_order": "none"}, "notes_on_the_results": {"notes": ["The plasma frequency is 2.26 eV along a, 1.70 along c and 1.49 along b, with a root mean square of 1.85. On their own k-mesh, these sums have 0.28 states per eV and atom at the Fermi level.", "The resistivity times λ is 36.0 × 10⁻¹⁶ Ω m² along a, 68.3 along c and 81.3 along b, with a harmonic mean of 54.8."]}, "run_times": {"this_property": ["r²SCAN+rVV10 single point with band energies, 5 runs (16 atoms, 120 k-points): from 24 s (bands at 42 k-points) to 53 s (bands at 96 k-points) on 16 vCPUs (Intel Xeon), summing to 3.5 min.", "BoltzTraP2, band interpolation and Boltzmann transport, 3 runs (16 atoms, 7 bands): from 2 s (42 irreducible k-points) to 3 s (238 irreducible k-points) on 4 vCPUs (AMD EPYC), summing to 8 s.", "Together these used 56 vCPU-minutes."]}}